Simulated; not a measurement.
{"formula": "Co(SCN)2", "space_group": "C2/m", "property": "dielectric response", "method": {"name": "r²SCAN+rVV10 finite displacements for the vibrations and the Born charges, by forces and Berry phases, and PBEsol+U (U = 3.32 eV on Co) perturbation theory for the electronic permittivity, at 0 K, in its magnetic order", "program": "dft", "known_error": "In our tests on magnetic insulators, nearly all with a U, PBEsol's electronic permittivity on its own structures was typically 17% above the measured one (17 crystals, whose mean errors ran from 5 to 40%), and in CrN, where it stood in as it does here, both permittivities were about 35% above those of one measured film, but no tested crystal was made of layers or chains."}, "notes": ["The indices and the reflectance, at normal incidence, hold well below the gap and above the vibrations, and the polarisability is by Clausius and Mossotti's relation. A single permittivity is a mean over directions, and the single index and the reflectance follow from the mean electronic permittivity. The principal indices are listed lowest first, and the birefringence is their spread.", "Tensors have x along a and y in the plane of a and b, and a Born tensor is that of the atom at its site's listed position, with a row for each direction of the field.", "The listed frequencies are harmonic, at Γ and transverse, with each degenerate set given once. Stability away from Γ wasn't calculated.", "The remaining notes are on the crystal's structure and ground state.", "Without a U, the gap in r²SCAN+rVV10 of a compound with moments on an open d shell can be several times too narrow.", "r²SCAN+rVV10 can choose the wrong magnetic order, or give one to a crystal that really has none."], "caution": "Some of these results are doubtful; see the notes after them.", "structure": {"cell": {"a": 10.202, "b": 3.589, "c": 5.943, "beta": 105.62}, "sites": [["Co", "2a", 0, 0, 0], ["C", "4i", 0.2344, 0, 0.79], ["N", "4i", 0.1316, 0, 0.8404], ["S", "4i", 0.3847, 0, 0.7383]], "relaxed_in": "r²SCAN+rVV10", "starting_structure": "a measured one from the Crystallography Open Database"}, "values": {"static_permittivity": 6.86, "electronic_permittivity": 6.04, "ionic_permittivity": 0.82, "refractive_index": 2.46, "principal_refractive_indices": [1.937, 2.363, 2.963], "birefringence": 1.026, "reflectance_below_the_gap": 0.178, "electronic_polarisability_Å3_per_formula_unit": 15.7, "static_permittivity_tensor": [[10.6, 0, 0.75], [0, 6.09, 0], [0.75, 0, 3.89]], "electronic_permittivity_tensor": [[8.75, 0, 0.39], [0, 5.58, 0], [0.39, 0, 3.78]], "born_charges_e": [{"site": "Co", "mean": 0.51, "tensor": [[-0.17, 0, 2.58], [0, 1.32, 0], [0.52, 0, 0.39]]}, {"site": "C", "mean": 0.83, "tensor": [[2.54, 0, -0.1], [0, 0.01, 0], [0.2, 0, -0.07]]}, {"site": "N", "mean": -0.51, "tensor": [[-1.3, 0, -0.63], [0, -0.22, 0], [-0.23, 0, -0.02]]}, {"site": "S", "mean": -0.57, "tensor": [[-1.15, 0, -0.56], [0, -0.45, 0], [-0.23, 0, -0.11]]}], "infrared_active_frequencies_cm-1": [183, 184, 290, 300, 399, 456, 471, 821, 2185], "permittivity_that_each_adds": [0.15, 0.35, 0.01, 0.07, 0.02, 0.01, 0.14, 0.04, 0.04], "other_optical_frequencies_cm-1": [15, 206, 223, 237, 317, 454, 454, 830, 2199], "highest_polar_longitudinal_frequency_cm-1": 2198}, "ground_state": {"method": "r²SCAN+rVV10", "program": "dft", "energy_above_hull_meV_per_atom": 360, "magnetic_order": "antiferromagnetic", "kind_of_order_is_decided_in_this_method": false}, "notes_on_the_results": {"notes": ["Perturbation theory here doesn't take r²SCAN with spin, so the electronic permittivity is PBEsol+U's, on the same structure. HSE06 gave no electronic permittivity. The response to a field didn't converge with the k-points of our usual mesh, and no finer one was run. So PBEsol stood in for HSE06, with a U of 3.32 eV on Co. In our tests PBEsol+U's value was 8 to 34% above HSE06's in seven magnets, and 81% in one with a narrow gap, so it doesn't compare well with another crystal's in HSE06.", "Light that passes straight through the layers has indices of 2.363 and 2.951, which differ by 0.587.", "For a field straight across the layers the static permittivity is 3.89. Of the 0.82 that the ions add to the mean permittivity, 0.35 comes from the vibration at 184 cm⁻¹ (kinetic energy 51% S and 45% Co), 0.15 from that at 183 cm⁻¹ (50% S and 45% Co) and 0.14 from that at 471 cm⁻¹ (36% N, 36% C, 17% Co and 10% S). The polar vibrations' mean frequency, weighted by what each adds and taken over inverse squares, is 222 cm⁻¹.", "The lowest optical vibration's kinetic energy is 91% S, and the highest one's 58% C and 42% N.", "The lowest frequency is too near zero to tell whether the crystal would distort, since for such a vibration a real one under 20 cm⁻¹ can't be told from an imaginary one.", "With so narrow a gap the electronic permittivity can be far off.", "The structure's symmetry forbids piezoelectricity.", "For comparison, the crystal was relaxed again and calculated wholly in PBEsol, with a U of 3.32 eV on Co, without dispersion forces. Its volume there is 5.4% larger. That gives a mean electronic permittivity of 5.74 and no firm static one, with the lowest vibration at 67i cm⁻¹. That relaxation, and any run in PBEsol with phonons or Berry phases, count in this record's times, but not in its values.", "A separate calculation in HSE06, on the structure that is given, and free to go on to a finer k-mesh, gave a mean electronic permittivity of 4.72.", "The remaining notes are on the crystal's structure and ground state.", "Its volume ends 10% smaller than in the measured structure from which it began. The calculation leaves out thermal and zero-point expansion.", "An atom of Co has a shortest bond of 1.84 Å, against 2.03 in the starting structure. So it may have ended in a lower spin state than the real crystal's, and then the structure, moments and gap aren't the real one's.", "The magnetic order is undecided, since the lowest states are too close to rank with confidence."]}, "run_times": {"this_property": ["r²SCAN+rVV10 finite-difference Γ-point phonons with their ground state (14 atoms, 225 k-points, spin-polarised): 31 min on 16 vCPUs (AMD EPYC).", "r²SCAN+rVV10 single point with Berry-phase polarisation, 15 runs (14 atoms, 11×11×11 k-mesh, spin-polarised): 4.5 to 10 min each on 16 vCPUs (AMD EPYC), summing to 1.8 h.", "HSE06 single point (14 atoms, 48 k-points, spin-polarised): 35 s on 16 vCPUs (AMD EPYC).", "HSE06 DFPT permittivity and Born charges with their ground state (14 atoms, 48 k-points, spin-polarised): 30 min on 32 vCPUs (AMD EPYC).", "PBEsol+U single point, 6 runs (14 atoms, spin-polarised): from 6 s (36 k-points, light settings) to 9 s (54 k-points) on 4 vCPUs (AMD EPYC), summing to 43 s.", "PBEsol+U single point, 2 runs (14 atoms, spin-polarised): 9 s (225 k-points) and 9 s (200 k-points) on 16 vCPUs (AMD EPYC).", "PBEsol+U search for the lowest filling of the orbitals, 3 runs (14 atoms, 15 k-points, spin-polarised, light settings): 3 to 11 s each on 4 vCPUs (AMD EPYC), summing to 18 s.", "PBEsol+U single point with band energies, 5 runs (14 atoms, spin-polarised): from 9 s (200 k-points, bands at 20 k-points) to 19 s (225 k-points, bands at 179 k-points) on 16 vCPUs (AMD EPYC), summing to 68 s.", "PBEsol+U DFPT permittivity and Born charges with their ground state (14 atoms, 225 k-points, 384-point k-mesh for the field's response in a reduced basis, 800-point k-mesh for the sum of the electric susceptibility, spin-polarised): 6.7 min on 16 vCPUs (AMD EPYC).", "PBEsol+U relaxation, 3 runs (14 atoms, spin-polarised): from 10 s (108 k-points, 2 steps) to 19 s (108 k-points, 9 steps) on 16 vCPUs (AMD EPYC), summing to 45 s.", "PBEsol+U DFPT Γ-point phonons, permittivity and Born charges with their ground state (14 atoms, 200 k-points, 800-point k-mesh for the field's response in a reduced basis, 1,536-point k-mesh for the sum of the electric susceptibility, spin-polarised): 15 min on 32 vCPUs (AMD EPYC).", "Together these used 64 vCPU-hours."]}}